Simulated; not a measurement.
{"material": "amorphous SiO₂/largely crystalline HfO₂ with an oxide layer of 75% Ba and 25% Pb", "family": "dipole layers between amorphous silica and largely crystalline hafnia", "design": {"dopant": "Pb", "codopant": "Ba", "share": 75}, "added_cations_1e14_per_cm2": {"Ba": 5.44, "Pb": 1.81}, "method": "Learned potentials made this structure. NEP89 quenched the two films, and PET-MAD relaxed them, and then, with every mass set to 25 u, melted the middle of the stack at 5000 K, held it at 3200 K for 4.5 ps, cooled it to 1400 K in 9 ps and then to 100 K, and relaxed it. r²SCAN at 500 eV (PAW, Γ point, dipole correction) then relaxed it for up to 12 steps, towards 0.12 eV/Å. Atoms tagged 0 stayed where the potentials put them, and those tagged 2 moved as one body. The undoped stacks' and crystalline oxides' values were calculated beforehand in the DFT code, with the same PAW files. A threshold shift is the vacuum step of a blank, which is the same stack with a layer of HfO₂, less this stack's.", "check_against_measurements": "This method missed its check: for six elements, differences between mean shifts were 0.32 V off, where 0.25 was allowed and predicting no change gives 0.44. That supports a large change's direction, and not its size. The other quantities are unchecked. No measured shift was compared for Ba. No measured shift was compared for Pb.", "limits": "There is no silicon channel, gate metal or fixed charge, and the layer was put at the interface by hand. The potentials have no explicit long-range electrostatics. PET-MAD's energies favour large dipoles more than r²SCAN's do, so it probably exaggerates differences between layers. The slab's free faces can set its gap. The melt's height is fixed by an assumed volume for each oxide, which the added thickness mostly repeats.", "note": "This is one small glass. Its step scatters from glass to glass by 0.6 to 1.2 V, depending on the layer, so only the mean of many is a prediction. A state's shares are as the DFT code divides it among the atoms, and another division would give other shares.", "zero_of_the_shifts": "The blank only adds HfO₂ to HfO₂, which should shift nothing, yet its vacuum step lies 0.26 ± 0.05 V from that of the stack with no layer, for an unknown cause. So the zero of these shifts is unsure by about that much, and those from the blank were mostly more negative than the measured ones.", "threshold_shift_of_all_cells_V": {"mean": -1.368, "standard_error": 0.085, "cells": 128, "mean_from_the_stack_with_no_layer": -1.103}, "r2SCAN": {"vacuum_step_hafnia_less_silica_eV": 0.157, "slab_gap_eV": 3.637, "highest_filled_state_shares": {"Si": 0.0, "O": 0.95, "Hf": 0.04, "Ba": 0.0, "Pb": 0.0}, "lowest_empty_state_shares": {"Si": 0.01, "O": 0.38, "Hf": 0.07, "Ba": 0.1, "Pb": 0.44}, "threshold_shift_V": -1.55, "largest_force_left_eV_per_angstrom": 0.066, "dopants": {"Ba": {"effective_coordination_number": 5.24, "oxygen_bond_angstrom": 2.651, "share_of_its_oxygens_on_Si": 0.46, "share_of_its_oxygens_on_Hf": 0.54}, "Pb": {"effective_coordination_number": 3.21, "oxygen_bond_angstrom": 2.311, "share_of_its_oxygens_on_Si": 0.0, "share_of_its_oxygens_on_Hf": 1.0}}, "Si_O_Si_bridges": 45, "oxygens_on_one_Si": 6, "O_O_bonds": 0}, "structure_from_the_learned_potentials": {"cell_angstrom": [10.5, 10.5, 30.0], "elements": "Si O O O O O O O O O Si Si O Si O O O O O Si O O Si Si Si O O Si O O O O O Si Si Si Si O O O Si O Si O O Si O Si O O O O O O O Si Si O O Si O Si Si O O Si O O O O O Si Hf Hf O Hf Hf O O O Hf O Hf O O O O O O O O O O O Hf Hf O O O O O O O O O O O Hf O O O Hf O Hf Hf O Hf O O Hf O Hf Hf O O Hf O O Hf O O Hf Hf O Hf O O O Hf O Hf O O Hf O Ba O Ba Ba O Ba O O O Ba Ba O O Pb Pb", "tags": "0100100000001111101000011001101000111101010101101010101100100110000111101112121222122222222111221122211212211212121112121222111221112121111212211111111111111111", "positions_angstrom": [[1.001, 0.464, 6.4], [0.446, 9.706, 10.53], [0.733, 9.462, 5.773], [10.414, 1.648, 6.058], [1.698, 9.626, 12.818], [9.079, 9.995, 8.737], [3.467, 5.588, 7.612], [7.79, 6.24, 5.412], [2.524, 7.428, 5.786], [0.857, 7.606, 7.724], [3.625, 1.691, 6.863], [9.263, 5.832, 5.994], [3.756, 0.778, 12.95], [2.296, 0.394, 13.691], [6.614, 1.612, 12.653], [7.414, 4.143, 12.252], [7.561, 6.681, 11.65], [1.061, 4.887, 7.961], [9.491, 9.972, 12.899], [0.24, 6.236, 8.354], [2.949, 3.075, 7.35], [9.174, 3.035, 8.091], [0.988, 7.881, 6.122], [8.163, 5.231, 11.33], [1.43, 2.611, 10.517], [4.939, 6.402, 5.463], [7.831, 2.153, 6.033], [0.134, 2.808, 13.185], [0.121, 6.518, 9.904], [4.55, 7.909, 7.544], [4.893, 1.985, 10.362], [6.599, 3.22, 8.091], [0.977, 0.293, 8.005], [2.572, 4.368, 8.224], [7.713, 2.519, 12.006], [0.004, 0.202, 9.309], [0.441, 6.285, 11.479], [7.411, 9.061, 10.599], [10.41, 6.859, 5.402], [5.58, 8.222, 12.394], [3.802, 6.824, 6.578], [7.865, 2.388, 10.354], [9.294, 2.764, 6.468], [8.044, 4.862, 9.758], [5.089, 1.95, 6.196], [6.516, 7.825, 11.192], [2.354, 3.724, 9.716], [7.906, 3.385, 9.068], [0.89, 3.343, 11.838], [3.947, 0.714, 8.097], [9.179, 2.275, 12.703], [9.305, 6.053, 7.618], [0.185, 1.75, 9.864], [6.349, 5.993, 7.573], [1.927, 5.941, 11.792], [3.931, 1.072, 11.366], [7.565, 9.588, 9.067], [6.233, 4.165, 5.637], [2.565, 0.124, 15.235], [6.339, 5.727, 5.967], [6.504, 0.295, 8.842], [5.021, 0.701, 9.314], [0.183, 9.336, 12.136], [2.498, 0.951, 5.952], [7.126, 8.416, 8.048], [6.422, 2.822, 6.504], [9.533, 4.225, 5.742], [9.68, 5.32, 11.935], [5.632, 7.252, 9.889], [2.427, 1.416, 10.932], [4.384, 10.201, 10.492], [5.906, 7.376, 8.279], [1.818, 2.894, 20.421], [8.861, 2.856, 20.406], [7.015, 9.467, 20.845], [8.852, 7.064, 24.17], [5.323, 8.065, 20.492], [1.848, 8.319, 22.585], [3.619, 4.22, 20.963], [1.852, 0.344, 22.78], [3.601, 9.731, 23.069], [5.351, 8.319, 22.587], [7.028, 5.548, 19.123], [0.104, 5.915, 24.593], [3.601, 3.108, 24.54], [8.851, 5.592, 22.784], [0.101, 8.354, 24.542], [5.35, 3.068, 22.584], [7.097, 3.107, 24.539], [7.101, 8.357, 24.545], [3.602, 0.668, 24.594], [0.07, 7.7, 12.229], [0.021, 10.105, 17.144], [5.333, 1.366, 18.876], [3.602, 4.48, 23.069], [0.101, 9.729, 23.072], [5.266, 6.677, 18.885], [8.381, 7.087, 18.506], [0.102, 3.106, 24.538], [7.1, 0.667, 24.598], [1.852, 3.069, 22.584], [7.087, 6.91, 20.702], [0.127, 1.686, 20.663], [3.602, 5.917, 24.596], [0.088, 4.143, 20.826], [8.85, 8.319, 22.587], [5.353, 0.343, 22.78], [0.124, 0.196, 19.301], [7.124, 1.713, 20.648], [5.35, 5.594, 22.78], [2.273, 6.803, 18.692], [7.101, 9.73, 23.074], [3.6, 6.902, 20.84], [1.853, 7.064, 24.167], [5.408, 2.802, 20.475], [5.153, 9.35, 18.908], [7.097, 0.189, 19.14], [8.85, 0.343, 22.784], [1.154, 1.57, 13.656], [5.352, 1.815, 24.167], [3.609, 9.471, 20.964], [8.851, 1.815, 24.169], [5.351, 7.065, 24.17], [7.1, 5.918, 24.594], [3.604, 1.717, 20.753], [3.614, 0.255, 19.401], [6.852, 5.424, 16.932], [0.102, 0.667, 24.594], [1.852, 1.816, 24.167], [0.068, 6.988, 20.385], [0.19, 9.47, 20.954], [1.845, 7.975, 20.445], [7.1, 4.48, 23.069], [2.211, 4.051, 18.788], [0.102, 4.48, 23.068], [1.889, 1.381, 18.82], [7.083, 4.254, 20.897], [7.934, 8.077, 15.518], [8.84, 7.979, 20.505], [1.854, 5.594, 22.777], [8.946, 8.673, 17.127], [3.597, 8.358, 24.539], [8.85, 3.069, 22.585], [3.63, 5.45, 19.355], [7.288, 9.974, 17.242], [3.254, 7.918, 11.24], [10.467, 7.394, 16.482], [9.234, 6.159, 14.549], [5.676, 7.874, 16.658], [5.361, 4.119, 18.888], [0.102, 5.48, 18.32], [1.932, 9.41, 18.982], [8.402, 4.002, 18.703], [0.013, 3.72, 14.5], [7.214, 10.026, 13.75], [1.061, 1.964, 16.335], [8.953, 9.423, 19.137], [8.892, 1.388, 18.858], [6.858, 3.299, 17.028], [1.811, 8.621, 16.74]]}, "structure_after_r2SCAN": {"cell_angstrom": [10.5, 10.5, 30.0], "elements": "Si O O O O O O O O O Si Si O Si O O O O O Si O O Si Si Si O O Si O O O O O Si Si Si Si O O O Si O Si O O Si O Si O O O O O O O Si Si O O Si O Si Si O O Si O O O O O Si Hf Hf O Hf Hf O O O Hf O Hf O O O O O O O O O O O Hf Hf O O O O O O O O O O O Hf O O O Hf O Hf Hf O Hf O O Hf O Hf Hf O O Hf O O Hf O O Hf Hf O Hf O O O Hf O Hf O O Hf O Ba O Ba Ba O Ba O O O Ba Ba O O Pb Pb", "tags": "0100100000001111101000011001101000111101010101101010101100100110000111101112121222122222222111221122211212211212121112121222111221112121111212211111111111111111", "positions_angstrom": [[1.001, 0.464, 6.4], [0.437, 9.746, 10.52], [0.733, 9.462, 5.773], [10.414, 1.648, 6.058], [1.702, 9.529, 12.752], [9.079, 9.995, 8.737], [3.467, 5.588, 7.612], [7.79, 6.24, 5.412], [2.524, 7.428, 5.786], [0.857, 7.606, 7.724], [3.625, 1.691, 6.863], [9.263, 5.832, 5.994], [3.769, 0.698, 12.922], [2.31, 0.282, 13.64], [6.654, 1.508, 12.603], [7.362, 4.077, 12.198], [7.45, 6.627, 11.648], [1.061, 4.887, 7.961], [9.524, 10.084, 12.914], [0.24, 6.236, 8.354], [2.949, 3.075, 7.35], [9.174, 3.035, 8.091], [0.988, 7.881, 6.122], [8.108, 5.211, 11.314], [1.456, 2.617, 10.508], [4.939, 6.402, 5.463], [7.831, 2.153, 6.033], [0.182, 2.733, 13.146], [0.186, 6.453, 9.916], [4.55, 7.909, 7.544], [4.905, 1.944, 10.374], [6.599, 3.22, 8.091], [0.977, 0.293, 8.005], [2.572, 4.368, 8.224], [7.722, 2.45, 11.965], [-0.001, 0.226, 9.308], [0.352, 6.309, 11.548], [7.392, 9.028, 10.588], [10.41, 6.859, 5.402], [5.501, 8.22, 12.363], [3.802, 6.824, 6.578], [7.881, 2.355, 10.316], [9.294, 2.764, 6.468], [8.02, 4.86, 9.738], [5.089, 1.95, 6.196], [6.465, 7.815, 11.188], [2.385, 3.745, 9.721], [7.906, 3.385, 9.068], [0.925, 3.351, 11.828], [3.947, 0.714, 8.097], [9.197, 2.303, 12.649], [9.305, 6.053, 7.618], [0.201, 1.782, 9.837], [6.349, 5.993, 7.573], [1.822, 5.998, 11.972], [3.929, 1.018, 11.351], [7.565, 9.588, 9.067], [6.233, 4.165, 5.637], [2.533, -0.035, 15.173], [6.339, 5.727, 5.967], [6.504, 0.295, 8.842], [5.02, 0.679, 9.312], [0.142, 9.351, 12.12], [2.498, 0.951, 5.952], [7.126, 8.416, 8.048], [6.422, 2.822, 6.504], [9.533, 4.225, 5.742], [9.606, 5.301, 11.934], [5.604, 7.236, 9.871], [2.442, 1.41, 10.901], [4.361, 10.16, 10.451], [5.906, 7.376, 8.279], [1.588, 2.301, 19.986], [8.637, 2.286, 19.94], [6.784, 8.875, 20.397], [8.623, 6.472, 23.705], [5.099, 7.474, 20.038], [1.619, 7.726, 22.12], [3.394, 3.628, 20.486], [1.622, -0.248, 22.315], [3.372, 9.138, 22.604], [5.122, 7.726, 22.122], [6.804, 4.979, 18.657], [-0.125, 5.322, 24.128], [3.372, 2.515, 24.076], [8.622, 5.0, 22.319], [-0.128, 7.762, 24.077], [5.12, 2.476, 22.119], [6.868, 2.514, 24.075], [6.871, 7.765, 24.08], [3.373, 0.075, 24.129], [-0.112, 7.751, 12.128], [-0.221, 9.555, 16.72], [5.1, 0.805, 18.42], [3.372, 3.887, 22.604], [-0.128, 9.137, 22.607], [5.041, 6.091, 18.422], [8.131, 6.506, 18.038], [-0.127, 2.514, 24.073], [6.871, 0.075, 24.134], [1.622, 2.477, 22.119], [6.86, 6.317, 20.249], [-0.114, 1.093, 20.247], [3.373, 5.324, 24.131], [-0.138, 3.56, 20.341], [8.621, 7.726, 22.122], [5.124, -0.249, 22.315], [-0.117, -0.392, 18.888], [6.896, 1.131, 20.179], [5.121, 5.001, 22.316], [2.058, 6.223, 18.207], [6.872, 9.137, 22.609], [3.369, 6.3, 20.372], [1.624, 6.472, 23.702], [5.17, 2.216, 20.026], [4.966, 8.78, 18.454], [6.867, -0.376, 18.706], [8.621, -0.25, 22.32], [1.191, 1.471, 13.53], [5.123, 1.222, 23.703], [3.384, 8.871, 20.486], [8.622, 1.223, 23.704], [5.122, 6.472, 23.705], [6.87, 5.326, 24.129], [3.391, 1.114, 20.31], [3.393, -0.328, 18.947], [6.586, 4.83, 16.446], [-0.127, 0.075, 24.13], [1.623, 1.224, 23.702], [-0.163, 6.41, 19.886], [-0.043, 8.861, 20.494], [1.619, 7.383, 19.976], [6.871, 3.888, 22.604], [1.985, 3.437, 18.314], [-0.127, 3.888, 22.603], [1.653, 0.783, 18.458], [6.839, 3.674, 20.417], [7.651, 7.562, 15.127], [8.606, 7.388, 20.059], [1.625, 5.002, 22.312], [8.712, 8.128, 16.715], [3.368, 7.766, 24.074], [8.621, 2.476, 22.12], [3.394, 4.871, 18.882], [7.079, 9.517, 16.759], [3.188, 7.853, 11.172], [10.186, 6.848, 16.109], [8.542, 5.327, 14.598], [5.368, 7.394, 16.21], [5.122, 3.526, 18.402], [-0.106, 4.896, 17.845], [1.701, 8.815, 18.505], [8.157, 3.428, 18.213], [0.044, 3.553, 14.509], [7.226, 9.911, 13.846], [0.786, 1.588, 16.196], [8.69, 8.854, 18.701], [8.693, 0.83, 18.41], [6.445, 2.686, 16.643], [1.519, 8.077, 16.268]]}, "run_times": ["melt and quench of 2 cells with the learned potential PET-MAD, 64 runs (160 atoms): 2,989 to 5,808 s each on 4 vCPUs (AMD EPYC, Intel Xeon).", "r²SCAN relaxation, 128 runs (160 atoms): 133 to 1,210 s each on 16 vCPUs (AMD EPYC, Intel Xeon).", "HSE06 single point, 4 runs (160 atoms): 426 to 1,100 s each on 16 vCPUs (AMD EPYC, Intel Xeon)."]}